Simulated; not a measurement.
{"formula": "Lu5Pt3", "space_group": "P6_3/mcm", "property": "Bader charges", "method": {"name": "r²SCAN, with Bader's analysis of the density", "program": "our DFT code", "known_error": "In our tests on over 100 crystals, our DFT code's and VASP's mean charges of an element differed by 0.01 e in the median, and by about 0.3 e at most, in perchlorates, where our DFT code's match a calculation with all the electrons."}, "notes": ["Sites are numbered by element in the order of the structure's list, and are given only where an element's atoms differ by 0.05 e or more.", "A Bader charge is not an oxidation state: in a salt it's usually smaller, and in an alloy it also counts how the atoms share the space.", "Our own script averages the atoms' charges, and gives any maximum of the density on a bond between two like atoms of a non-metal or metalloid to those atoms.", "Electrons between the atoms, as in an electride, count as an atom's unless the density has a maximum there.", "The values leave out spin–orbit coupling."], "values": {"mean_charges_e": {"Lu": 1.4, "Pt": -2.33}, "charges_of_unlike_sites_e": {"Lu1": 1.45, "Lu2": 1.36}, "mean_basin_volumes_Å3": {"Lu": 16.8, "Pt": 30.9}}, "structure": {"cell": {"a": 8.278, "c": 5.947}, "sites": [["Lu", "4d", "1/3", "2/3", 0], ["Lu", "6g", 0.2466, 0, 0.25], ["Pt", "6g", 0.6047, 0, 0.25]], "relaxed_in": "r²SCAN", "starting_structure": "a calculated one from the Materials Project"}, "ground_state": {"method": "r²SCAN", "program": "our DFT code", "energy_above_hull_meV_per_atom": 29, "magnetic_order": "none"}, "run_times": {"this_property": ["Our DFT code, r²SCAN single point with Bader charges (16 atoms, 324 k-points): 90 s on 4 vCPUs (Intel Xeon)."]}}